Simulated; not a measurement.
{"formula": "AlP", "space_group": "F-43m", "property": "the gap and the moments in a hybrid functional", "method": {"name": "a hybrid functional, starting from the crystal as relaxed in r²SCAN", "program": "dft", "settings": {"hybrid": "r2SCANh"}, "run_in": "r²SCANh", "as_run": ["The DFT code calculated the crystal as relaxed in r²SCAN, with no atom moved, in r²SCANh, which has 10% exact exchange at every range, with the rest of exchange and correlation from r²SCAN."], "in_general": "Bands and any moments are made self-consistent in the hybrid from the ground state's magnetic order, with atoms held and without spin–orbit coupling. The less a crystal screens, the more exact exchange it needs. In our tests against 125 nonmagnetic solids' measured gaps, HSE06 was mostly nearer where PBE0 gave under 5 eV, which averaged 0.5 too wide. PBE0 was nearer above. Beyond 6.5 eV both fell short. The DFT code gives the levels and the moments, and our own scripts find the band edges among them."}, "notes": ["The DFT code calculated the crystal as relaxed in r²SCAN, with no atom moved, in r²SCANh, which has 10% exact exchange at every range, with the rest of exchange and correlation from r²SCAN."], "values": {"band_gap_by_r²SCANh_in_eV": 2.41}, "structure": {"cell": {"a": 5.479}, "sites": [["Al", "4a", 0, 0, 0], ["P", "4c", 0.25, 0.25, 0.25]], "relaxed_in": "r²SCAN", "starting_structure": "a measured one from the Crystallography Open Database"}, "notes_on_the_results": {"notes": ["Band gap (r²SCANh): 2.41 eV, indirect, from Γ to X. The least direct gap is 4.42 eV, at Γ. r²SCAN's own gap is 1.93 eV, and its least direct gap is 3.90 eV."]}, "run_times": {"this_calculation": ["r²SCANh single point with band energies (2 atoms, 6×6×6 k-mesh, bands at 2 k-points): 3 s on 16 vCPUs (Intel Xeon)."]}}